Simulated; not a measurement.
{"material": "amorphous Ga₀.₈Zr₀.₂O₁.₆ on 4H-SiC", "family": "amorphous insulators on GaN and silicon carbide", "design": {"channel": "4H-SiC", "host": "Ga", "guest": "Zr", "share": 0.2, "nitrogen": 0}, "what": "one periodic stack of amorphous Ga₀.₈Zr₀.₂O₁.₆ and 4H-SiC(0001), with two interfaces", "formula": "Ga32Zr8C120H24O76Si120", "method": "Quenched from the melt with the learned potential PET-MAD, and partly relaxed in r²SCAN with the channel's inner planes held. The barriers use this stack's line-up, HSE06 edges for the channel, and dielectric-dependent PBE0 edges for the vibrating glass. The channel is two mirrored halves, whose backs are capped with hydrogen and face each other across a gap.", "check_against_measurements": {"summary": "Barriers for holes were compared with 18 photoemission values from three groups, mostly of simple oxides on GaN. A change of insulator within one group's values was 0.63 eV off, against 1.03 eV for predicting no change, but among the metal oxides alone it was hardly better than predicting no change. Barriers for electrons failed the same check (1.6 eV off, no better than no change), and oxynitrides, the interface's own dipole and the other properties are unchecked.", "properties": {"barrier for holes": {"bar": "missed, with an error in a change of 0.63 eV, where 0.5 was allowed and predicting no change gives 1.03", "least_change_taken_as_resolved": "0.65 eV"}}, "failed": {"barrier for electrons": "an error in a change of 1.63 eV, against a bar of 0.50 and 1.60 for predicting no change"}}, "known_limit": "Against 12 measured cases on GaN and SiC, ten of this method's conduction edges were within about 0.8 eV, as often high as low. MgO's was about 3 eV too low, and that of an oxide of Al and Ti 1.5 eV too high. So a change in the barrier for electrons between insulators was no better than predicting none.", "caveats": ["By our own rule, a cell is partly crystallised if its cations' strongest Bragg peak is over half a perfect crystal's. Glassy ones have 0.15 to 0.4 of it, and some lie between.", "The hybrid's gaps of these glasses can miss those of real films by about 2 eV either way. Silica's is 9.9 eV against a measured 8.9 (Afanas'ev and Stesmans, 2000), and MgO's barriers on GaN are 2.3 eV for holes and 0.1 for electrons, against a measured 1.2 and 2.8 (Supardan and colleagues, 2019)."], "quench_ps": 13.8, "partly_crystallised": false, "strongest_bragg_peak_of_the_cations": 0.273, "barriers_ev": {"electrons": -0.438, "holes": 2.425}, "r2scan_gap_at_one_k_point_ev": 2.142, "largest_force_left_ev_angstrom": 0.109, "structure_from_learned_potential": {"lattice_angstrom": [[9.228, 5.328, 0.0], [-9.228, 5.328, 0.0], [0.0, 0.0, 45.739]], "sites_fractional": [["Si", 0.0022, 0.5068, 0.6023], ["Si", 0.1641, 0.8322, 0.5985], ["Si", 0.0023, 0.0029, 0.5991], ["Si", 0.1624, 0.3318, 0.6], ["Si", 0.3299, 0.6667, 0.5993], ["Si", 0.3348, 0.1706, 0.5984], ["Si", 0.4955, 0.5036, 0.5989], ["Si", 0.6722, 0.8374, 0.6], ["Si", 0.4948, 0.0032, 0.5986], ["Si", 0.6656, 0.3377, 0.5998], ["Si", 0.8332, 0.6685, 0.5983], ["Si", 0.8259, 0.1641, 0.6004], ["C", 0.1659, 0.6678, 0.5852], ["C", 0.3297, 0.0012, 0.5849], ["C", 0.1672, 0.169, 0.5855], ["C", 0.3285, 0.5002, 0.5853], ["C", 0.501, 0.8357, 0.587], ["C", 0.4995, 0.3379, 0.5852], ["C", 0.665, 0.6685, 0.5856], ["C", 0.8352, 0.0027, 0.5854], ["C", 0.663, 0.1687, 0.5856], ["C", 0.8348, 0.5016, 0.5862], ["C", 0.9999, 0.8356, 0.585], ["C", 0.9957, 0.3342, 0.5878], ["Si", 0.1661, 0.6663, 0.5443], ["Si", 0.3326, 0.0001, 0.5438], ["Si", 0.1667, 0.1671, 0.5442], ["Si", 0.3321, 0.4998, 0.5442], ["Si", 0.5004, 0.8337, 0.5447], ["Si", 0.5001, 0.3343, 0.5441], ["Si", 0.6662, 0.667, 0.5443], ["Si", 0.8337, 0.0005, 0.5443], ["Si", 0.6662, 0.1672, 0.5444], ["Si", 0.8341, 0.5, 0.5447], ["Si", 0.0001, 0.8338, 0.544], ["Si", 0.999, 0.3337, 0.5453], ["C", 0.1667, 0.5, 0.5305], ["C", 0.3333, 0.8333, 0.5305], ["C", 0.1667, 1.0, 0.5305], ["C", 0.3333, 0.3333, 0.5305], ["C", 0.5, 0.6667, 0.5305], ["C", 0.5, 0.1667, 0.5305], ["C", 0.6667, 0.5, 0.5305], ["C", 0.8333, 0.8333, 0.5305], ["C", 0.6667, 1.0, 0.5305], ["C", 0.8333, 0.3333, 0.5305], ["C", 0.0, 0.6667, 0.5305], ["C", 0.0, 0.1667, 0.5305], ["Si", 0.1667, 0.5, 0.489], ["Si", 0.3333, 0.8333, 0.489], ["Si", 0.1667, 1.0, 0.489], ["Si", 0.3333, 0.3333, 0.489], ["Si", 0.5, 0.6667, 0.489], ["Si", 0.5, 0.1667, 0.489], ["Si", 0.6667, 0.5, 0.489], ["Si", 0.8333, 0.8333, 0.489], ["Si", 0.6667, 1.0, 0.489], ["Si", 0.8333, 0.3333, 0.489], ["Si", 0.0, 0.6667, 0.489], ["Si", 0.0, 0.1667, 0.489], ["C", 0.1667, 0.6667, 0.4753], ["C", 0.3333, 0.0, 0.4753], ["C", 0.1667, 0.1667, 0.4753], ["C", 0.3333, 0.5, 0.4753], ["C", 0.5, 0.8333, 0.4753], ["C", 0.5, 0.3333, 0.4753], ["C", 0.6667, 0.6667, 0.4753], ["C", 0.8333, 0.0, 0.4753], ["C", 0.6667, 0.1667, 0.4753], ["C", 0.8333, 0.5, 0.4753], ["C", 0.0, 0.8333, 0.4753], ["C", 0.0, 0.3333, 0.4753], ["Si", 0.1667, 0.6667, 0.434], ["Si", 0.3333, 0.0, 0.434], ["Si", 0.1667, 0.1667, 0.434], ["Si", 0.3333, 0.5, 0.434], ["Si", 0.5, 0.8333, 0.434], ["Si", 0.5, 0.3333, 0.434], ["Si", 0.6667, 0.6667, 0.434], ["Si", 0.8333, 0.0, 0.434], ["Si", 0.6667, 0.1667, 0.434], ["Si", 0.8333, 0.5, 0.434], ["Si", 0.0, 0.8333, 0.434], ["Si", 0.0, 0.3333, 0.434], ["C", 1.0, 0.5, 0.4204], ["C", 0.1667, 0.8333, 0.4204], ["C", 0.0, 0.0, 0.4204], ["C", 0.1667, 0.3333, 0.4204], ["C", 0.3333, 0.6667, 0.4204], ["C", 0.3333, 0.1667, 0.4204], ["C", 0.5, 0.5, 0.4204], ["C", 0.6667, 0.8333, 0.4204], ["C", 0.5, 1.0, 0.4204], ["C", 0.6667, 0.3333, 0.4204], ["C", 0.8333, 0.6667, 0.4204], ["C", 0.8333, 0.1667, 0.4204], ["Si", 1.0, 0.5, 0.379], ["Si", 0.1667, 0.8333, 0.379], ["Si", 0.0, 0.0, 0.379], ["Si", 0.1667, 0.3333, 0.379], ["Si", 0.3333, 0.6667, 0.379], ["Si", 0.3333, 0.1667, 0.379], ["Si", 0.5, 0.5, 0.379], ["Si", 0.6667, 0.8333, 0.379], ["Si", 0.5, 1.0, 0.379], ["Si", 0.6667, 0.3333, 0.379], ["Si", 0.8333, 0.6667, 0.379], ["Si", 0.8333, 0.1667, 0.379], ["C", 0.1667, 0.6667, 0.3652], ["C", 0.3333, 0.0, 0.3652], ["C", 0.1667, 0.1667, 0.3652], ["C", 0.3333, 0.5, 0.3652], ["C", 0.5, 0.8333, 0.3652], ["C", 0.5, 0.3333, 0.3652], ["C", 0.6667, 0.6667, 0.3652], ["C", 0.8333, 0.0, 0.3652], ["C", 0.6667, 0.1667, 0.3652], ["C", 0.8333, 0.5, 0.3652], ["C", 0.0, 0.8333, 0.3652], ["C", 0.0, 0.3333, 0.3652], ["H", 0.1667, 0.6667, 0.3418], ["H", 0.3333, 0.0, 0.3418], ["H", 0.1667, 0.1667, 0.3418], ["H", 0.3333, 0.5, 0.3418], ["H", 0.5, 0.8333, 0.3418], ["H", 0.5, 0.3333, 0.3418], ["H", 0.6667, 0.6667, 0.3418], ["H", 0.8333, 0.0, 0.3418], ["H", 0.6667, 0.1667, 0.3418], ["H", 0.8333, 0.5, 0.3418], ["H", 0.0, 0.8333, 0.3418], ["H", 0.0, 0.3333, 0.3418], ["Si", 0.0033, 0.4988, 0.0002], ["Si", 0.1702, 0.8373, 0.9985], ["Si", 0.9995, 0.0037, 0.9997], ["Si", 0.1693, 0.3332, 0.0014], ["Si", 0.3315, 0.6657, 0.999], ["Si", 0.3341, 0.1644, 0.0008], ["Si", 0.4992, 0.4953, 0.9982], ["Si", 0.6664, 0.8337, 0.0005], ["Si", 0.5038, 0.0003, 0.9994], ["Si", 0.672, 0.3377, 0.0003], ["Si", 0.8374, 0.6686, 0.9996], ["Si", 0.8351, 0.1684, 0.9999], ["C", 0.1671, 0.6681, 0.0131], ["C", 0.3369, 0.9995, 0.0135], ["C", 0.1674, 0.1655, 0.0142], ["C", 0.3363, 0.5012, 0.0132], ["C", 0.4996, 0.8324, 0.0132], ["C", 0.5025, 0.333, 0.0136], ["C", 0.6674, 0.6653, 0.0123], ["C", 0.8324, 0.001, 0.0139], ["C", 0.6688, 0.1688, 0.0134], ["C", 0.8374, 0.5032, 0.0136], ["C", 0.0018, 0.8363, 0.0128], ["C", 0.0013, 0.3326, 0.0143], ["Si", 0.1668, 0.6671, 0.0546], ["Si", 0.334, 0.9996, 0.0548], ["Si", 0.1666, 0.1661, 0.0552], ["Si", 0.3343, 0.5005, 0.0547], ["Si", 0.4997, 0.8332, 0.0548], ["Si", 0.5005, 0.3334, 0.0549], ["Si", 0.6666, 0.666, 0.0545], ["Si", 0.8332, 0.0004, 0.0551], ["Si", 0.6668, 0.1669, 0.0549], ["Si", 0.8341, 0.5009, 0.055], ["Si", 0.0004, 0.8339, 0.0545], ["Si", 0.0001, 0.3331, 0.0553], ["C", 0.1667, 0.5, 0.0687], ["C", 0.3333, 0.8333, 0.0687], ["C", 0.1667, 1.0, 0.0687], ["C", 0.3333, 0.3333, 0.0687], ["C", 0.5, 0.6667, 0.0687], ["C", 0.5, 0.1667, 0.0687], ["C", 0.6667, 0.5, 0.0687], ["C", 0.8333, 0.8333, 0.0687], ["C", 0.6667, 1.0, 0.0687], ["C", 0.8333, 0.3333, 0.0687], ["C", 0.0, 0.6667, 0.0687], ["C", 0.0, 0.1667, 0.0687], ["Si", 0.1667, 0.5, 0.1101], ["Si", 0.3333, 0.8333, 0.1101], ["Si", 0.1667, 1.0, 0.1101], ["Si", 0.3333, 0.3333, 0.1101], ["Si", 0.5, 0.6667, 0.1101], ["Si", 0.5, 0.1667, 0.1101], ["Si", 0.6667, 0.5, 0.1101], ["Si", 0.8333, 0.8333, 0.1101], ["Si", 0.6667, 1.0, 0.1101], ["Si", 0.8333, 0.3333, 0.1101], ["Si", 0.0, 0.6667, 0.1101], ["Si", 0.0, 0.1667, 0.1101], ["C", 0.1667, 0.6667, 0.1239], ["C", 0.3333, 0.0, 0.1239], ["C", 0.1667, 0.1667, 0.1239], ["C", 0.3333, 0.5, 0.1239], ["C", 0.5, 0.8333, 0.1239], ["C", 0.5, 0.3333, 0.1239], ["C", 0.6667, 0.6667, 0.1239], ["C", 0.8333, 0.0, 0.1239], ["C", 0.6667, 0.1667, 0.1239], ["C", 0.8333, 0.5, 0.1239], ["C", 0.0, 0.8333, 0.1239], ["C", 0.0, 0.3333, 0.1239], ["Si", 0.1667, 0.6667, 0.1652], ["Si", 0.3333, 0.0, 0.1652], ["Si", 0.1667, 0.1667, 0.1652], ["Si", 0.3333, 0.5, 0.1652], ["Si", 0.5, 0.8333, 0.1652], ["Si", 0.5, 0.3333, 0.1652], ["Si", 0.6667, 0.6667, 0.1652], ["Si", 0.8333, 0.0, 0.1652], ["Si", 0.6667, 0.1667, 0.1652], ["Si", 0.8333, 0.5, 0.1652], ["Si", 0.0, 0.8333, 0.1652], ["Si", 0.0, 0.3333, 0.1652], ["C", 1.0, 0.5, 0.1788], ["C", 0.1667, 0.8333, 0.1788], ["C", 0.0, 0.0, 0.1788], ["C", 0.1667, 0.3333, 0.1788], ["C", 0.3333, 0.6667, 0.1788], ["C", 0.3333, 0.1667, 0.1788], ["C", 0.5, 0.5, 0.1788], ["C", 0.6667, 0.8333, 0.1788], ["C", 0.5, 1.0, 0.1788], ["C", 0.6667, 0.3333, 0.1788], ["C", 0.8333, 0.6667, 0.1788], ["C", 0.8333, 0.1667, 0.1788], ["Si", 1.0, 0.5, 0.2202], ["Si", 0.1667, 0.8333, 0.2202], ["Si", 0.0, 0.0, 0.2202], ["Si", 0.1667, 0.3333, 0.2202], ["Si", 0.3333, 0.6667, 0.2202], ["Si", 0.3333, 0.1667, 0.2202], ["Si", 0.5, 0.5, 0.2202], ["Si", 0.6667, 0.8333, 0.2202], ["Si", 0.5, 1.0, 0.2202], ["Si", 0.6667, 0.3333, 0.2202], ["Si", 0.8333, 0.6667, 0.2202], ["Si", 0.8333, 0.1667, 0.2202], ["C", 0.1667, 0.6667, 0.234], ["C", 0.3333, 0.0, 0.234], ["C", 0.1667, 0.1667, 0.234], ["C", 0.3333, 0.5, 0.234], ["C", 0.5, 0.8333, 0.234], ["C", 0.5, 0.3333, 0.234], ["C", 0.6667, 0.6667, 0.234], ["C", 0.8333, 0.0, 0.234], ["C", 0.6667, 0.1667, 0.234], ["C", 0.8333, 0.5, 0.234], ["C", 0.0, 0.8333, 0.234], ["C", 0.0, 0.3333, 0.234], ["H", 0.1667, 0.6667, 0.2574], ["H", 0.3333, 0.0, 0.2574], ["H", 0.1667, 0.1667, 0.2574], ["H", 0.3333, 0.5, 0.2574], ["H", 0.5, 0.8333, 0.2574], ["H", 0.5, 0.3333, 0.2574], ["H", 0.6667, 0.6667, 0.2574], ["H", 0.8333, 0.0, 0.2574], ["H", 0.6667, 0.1667, 0.2574], ["H", 0.8333, 0.5, 0.2574], ["H", 0.0, 0.8333, 0.2574], ["H", 0.0, 0.3333, 0.2574], ["O", 0.098, 0.0821, 0.8526], ["O", 0.6683, 0.992, 0.7512], ["O", 0.104, 0.8665, 0.7355], ["Ga", 0.4307, 0.2381, 0.7314], ["Ga", 0.6616, 0.184, 0.9432], ["Ga", 0.8546, 0.4912, 0.7921], ["O", 0.0038, 0.6307, 0.692], ["O", 0.6143, 0.1178, 0.8617], ["Ga", 0.2979, 0.9938, 0.6562], ["O", 0.0168, 0.5334, 0.6378], ["O", 0.5167, 0.6215, 0.7304], ["O", 0.9161, 0.1271, 0.8988], ["Ga", 0.3539, 0.6383, 0.7245], ["Ga", 0.9994, 0.2881, 0.8182], ["O", 0.1359, 0.2605, 0.7985], ["O", 0.3329, 0.6704, 0.9636], ["O", 0.8227, 0.1029, 0.8074], ["Ga", 0.6173, 0.5878, 0.7658], ["O", 0.3868, 0.2534, 0.8193], ["O", 0.3305, 0.1629, 0.9654], ["O", 0.7313, 0.826, 0.9122], ["O", 0.5291, 0.2242, 0.917], ["O", 0.6558, 0.3449, 0.6351], ["O", 0.4913, 0.4719, 0.9626], ["Ga", 0.1561, 0.1715, 0.6686], ["O", 0.4996, 0.2379, 0.6962], ["O", 0.0021, 0.8799, 0.9149], ["Ga", 0.4934, 0.9711, 0.7605], ["Ga", 0.7826, 0.9664, 0.7785], ["Ga", 0.9456, 0.6885, 0.7274], ["O", 0.7914, 0.1373, 0.6354], ["O", 0.0143, 0.0124, 0.6351], ["O", 0.5529, 0.362, 0.7605], ["Zr", 0.0226, 0.2684, 0.9344], ["O", 0.165, 0.3271, 0.966], ["O", 0.8354, 0.1766, 0.9634], ["Ga", 0.1706, 0.6683, 0.6638], ["Ga", 0.099, 0.0169, 0.7557], ["Ga", 0.5207, 0.2471, 0.7937], ["O", 0.2212, 0.4932, 0.75], ["O", 0.6922, 0.3492, 0.964], ["O", 0.836, 0.6836, 0.6331], ["Ga", 0.2579, 0.3907, 0.8871], ["Zr", 0.8849, 0.5249, 0.9325], ["Ga", 0.7928, 0.1937, 0.8839], ["O", 0.2517, 0.2133, 0.7458], ["O", 0.2486, 0.4079, 0.8483], ["O", 0.9702, 0.1029, 0.6846], ["O", 0.9991, 0.4364, 0.7962], ["O", 0.692, 0.8769, 0.6913], ["O", 0.5217, 0.0678, 0.7966], ["O", 0.3217, 0.3493, 0.6799], ["O", 0.091, 0.6654, 0.9182], ["Zr", 0.5186, 0.3607, 0.6638], ["Zr", 0.4036, 0.3046, 0.9335], ["O", 0.6766, 0.7798, 0.7915], ["O", 0.5742, 0.5752, 0.8451], ["Ga", 0.0332, 0.4479, 0.755], ["O", 0.6364, 0.0471, 0.9132], ["O", 0.2918, 0.9564, 0.8956], ["O", 0.6901, 0.8525, 0.6361], ["O", 0.343, 0.17, 0.6346], ["Zr", 0.6441, 0.637, 0.8884], ["Zr", 0.8349, 0.0985, 0.7177], ["O", 0.1646, 0.3269, 0.636], ["Ga", 0.2752, 0.9051, 0.718], ["Zr", 0.6307, 0.9951, 0.6613], ["Ga", 0.1647, 0.8672, 0.9245], ["Ga", 0.1839, 0.1254, 0.8174], ["O", 0.1781, 0.8499, 0.9635], ["O", 0.527, 0.0057, 0.9634], ["O", 0.9332, 0.2845, 0.7354], ["O", 0.3544, 0.8003, 0.7404], ["Ga", 0.573, 0.8678, 0.9338], ["Zr", 0.9581, 0.976, 0.8819], ["O", 0.8448, 0.3261, 0.9159], ["O", 0.9237, 0.0098, 0.7504], ["O", 0.7733, 0.676, 0.7391], ["O", 0.4498, 0.4713, 0.9003], ["Ga", 0.7326, 0.711, 0.8226], ["O", 0.1206, 0.9773, 0.7931], ["O", 0.883, 0.7956, 0.6879], ["O", 0.9835, 0.0077, 0.9639], ["O", 0.4775, 0.5024, 0.6347], ["O", 0.3182, 0.8609, 0.6818], ["O", 0.3191, 0.6542, 0.6354], ["O", 0.9996, 0.487, 0.9645], ["O", 0.6744, 0.8357, 0.9642], ["Ga", 0.4818, 0.0617, 0.8929], ["O", 0.1997, 0.2317, 0.9128], ["O", 0.7055, 0.3288, 0.8098], ["O", 0.9428, 0.5561, 0.7549], ["O", 0.8449, 0.6731, 0.9624], ["O", 0.6911, 0.1229, 0.6936], ["Ga", 0.8661, 0.9203, 0.663], ["O", 0.6702, 0.5424, 0.6837], ["Ga", 0.3098, 0.4906, 0.6571], ["Ga", 0.4066, 0.4401, 0.8269], ["Ga", 0.2657, 0.3664, 0.768], ["O", 0.157, 0.4537, 0.9109], ["O", 0.4339, 0.4988, 0.7879], ["Ga", 0.6859, 0.7045, 0.7058], ["O", 0.7608, 0.5618, 0.904], ["O", 0.7668, 0.5994, 0.7971], ["O", 0.4282, 0.7501, 0.9092], ["O", 0.2623, 0.582, 0.6879], ["O", 0.1703, 0.8293, 0.6345], ["O", 0.2069, 0.0409, 0.6843], ["O", 0.8857, 0.2791, 0.8491], ["Ga", 0.863, 0.6291, 0.6681], ["Ga", 0.6935, 0.1573, 0.8237], ["O", 0.4771, 0.0035, 0.6349], ["Ga", 0.8506, 0.8405, 0.9446], ["Ga", 0.2527, 0.6396, 0.9269], ["O", 0.3981, 0.0569, 0.7429], ["O", 0.8124, 0.8049, 0.8571]]}, "structure_after_r2scan": {"lattice_angstrom": [[9.228, 5.328, 0.0], [-9.228, 5.328, 0.0], [0.0, 0.0, 45.739]], "sites_fractional": [["Si", 0.0004, 0.5051, 0.602], ["Si", 0.1638, 0.83, 0.5982], ["Si", 0.0029, 0.001, 0.599], ["Si", 0.162, 0.3301, 0.5998], ["Si", 0.3288, 0.6635, 0.5992], ["Si", 0.3338, 0.1676, 0.5982], ["Si", 0.4951, 0.501, 0.599], ["Si", 0.672, 0.835, 0.5995], ["Si", 0.4954, 0.0013, 0.5984], ["Si", 0.6656, 0.3357, 0.5993], ["Si", 0.8329, 0.6676, 0.5984], ["Si", 0.8263, 0.1625, 0.6003], ["C", 0.1654, 0.6656, 0.5852], ["C", 0.3301, 0.9993, 0.5849], ["C", 0.167, 0.1673, 0.5855], ["C", 0.3288, 0.4984, 0.5853], ["C", 0.5002, 0.8334, 0.5871], ["C", 0.4988, 0.3354, 0.5854], ["C", 0.6644, 0.6661, 0.5856], ["C", 0.8357, 0.0014, 0.5855], ["C", 0.6634, 0.1671, 0.5856], ["C", 0.8339, 0.5007, 0.5861], ["C", 0.9997, 0.8339, 0.585], ["C", 0.9954, 0.3332, 0.5878], ["Si", 0.166, 0.6658, 0.5442], ["Si", 0.3327, 0.9999, 0.5438], ["Si", 0.1666, 0.1668, 0.5441], ["Si", 0.3322, 0.4995, 0.5442], ["Si", 0.5001, 0.8332, 0.5446], ["Si", 0.4997, 0.3338, 0.5441], ["Si", 0.6661, 0.6665, 0.5442], ["Si", 0.834, 0.0003, 0.5443], ["Si", 0.6663, 0.1669, 0.5443], ["Si", 0.8339, 0.4999, 0.5446], ["Si", 0.0, 0.8335, 0.544], ["Si", 0.9988, 0.3335, 0.5452], ["C", 0.1667, 0.5, 0.5305], ["C", 0.3333, 0.8333, 0.5305], ["C", 0.1667, 1.0, 0.5305], ["C", 0.3333, 0.3333, 0.5305], ["C", 0.5, 0.6667, 0.5305], ["C", 0.5, 0.1667, 0.5305], ["C", 0.6667, 0.5, 0.5305], ["C", 0.8333, 0.8333, 0.5305], ["C", 0.6667, 1.0, 0.5305], ["C", 0.8333, 0.3333, 0.5305], ["C", 0.0, 0.6667, 0.5305], ["C", 0.0, 0.1667, 0.5305], ["Si", 0.1667, 0.5, 0.489], ["Si", 0.3333, 0.8333, 0.489], ["Si", 0.1667, 1.0, 0.489], ["Si", 0.3333, 0.3333, 0.489], ["Si", 0.5, 0.6667, 0.489], ["Si", 0.5, 0.1667, 0.489], ["Si", 0.6667, 0.5, 0.489], ["Si", 0.8333, 0.8333, 0.489], ["Si", 0.6667, 1.0, 0.489], ["Si", 0.8333, 0.3333, 0.489], ["Si", 0.0, 0.6667, 0.489], ["Si", 0.0, 0.1667, 0.489], ["C", 0.1667, 0.6667, 0.4753], ["C", 0.3333, 0.0, 0.4753], ["C", 0.1667, 0.1667, 0.4753], ["C", 0.3333, 0.5, 0.4753], ["C", 0.5, 0.8333, 0.4753], ["C", 0.5, 0.3333, 0.4753], ["C", 0.6667, 0.6667, 0.4753], ["C", 0.8333, 0.0, 0.4753], ["C", 0.6667, 0.1667, 0.4753], ["C", 0.8333, 0.5, 0.4753], ["C", 0.0, 0.8333, 0.4753], ["C", 0.0, 0.3333, 0.4753], ["Si", 0.1667, 0.6667, 0.434], ["Si", 0.3333, 0.0, 0.434], ["Si", 0.1667, 0.1667, 0.434], ["Si", 0.3333, 0.5, 0.434], ["Si", 0.5, 0.8333, 0.434], ["Si", 0.5, 0.3333, 0.434], ["Si", 0.6667, 0.6667, 0.434], ["Si", 0.8333, 0.0, 0.434], ["Si", 0.6667, 0.1667, 0.434], ["Si", 0.8333, 0.5, 0.434], ["Si", 0.0, 0.8333, 0.434], ["Si", 0.0, 0.3333, 0.434], ["C", 1.0, 0.5, 0.4204], ["C", 0.1667, 0.8333, 0.4204], ["C", 0.0, 0.0, 0.4204], ["C", 0.1667, 0.3333, 0.4204], ["C", 0.3333, 0.6667, 0.4204], ["C", 0.3333, 0.1667, 0.4204], ["C", 0.5, 0.5, 0.4204], ["C", 0.6667, 0.8333, 0.4204], ["C", 0.5, 1.0, 0.4204], ["C", 0.6667, 0.3333, 0.4204], ["C", 0.8333, 0.6667, 0.4204], ["C", 0.8333, 0.1667, 0.4204], ["Si", 1.0, 0.5, 0.379], ["Si", 0.1667, 0.8333, 0.379], ["Si", 0.0, 0.0, 0.379], ["Si", 0.1667, 0.3333, 0.379], ["Si", 0.3333, 0.6667, 0.379], ["Si", 0.3333, 0.1667, 0.379], ["Si", 0.5, 0.5, 0.379], ["Si", 0.6667, 0.8333, 0.379], ["Si", 0.5, 1.0, 0.379], ["Si", 0.6667, 0.3333, 0.379], ["Si", 0.8333, 0.6667, 0.379], ["Si", 0.8333, 0.1667, 0.379], ["C", 0.1667, 0.6667, 0.3652], ["C", 0.3333, 0.0, 0.3652], ["C", 0.1667, 0.1667, 0.3652], ["C", 0.3333, 0.5, 0.3652], ["C", 0.5, 0.8333, 0.3652], ["C", 0.5, 0.3333, 0.3652], ["C", 0.6667, 0.6667, 0.3652], ["C", 0.8333, 0.0, 0.3652], ["C", 0.6667, 0.1667, 0.3652], ["C", 0.8333, 0.5, 0.3652], ["C", 0.0, 0.8333, 0.3652], ["C", 0.0, 0.3333, 0.3652], ["H", 0.1667, 0.6667, 0.3418], ["H", 0.3333, 0.0, 0.3418], ["H", 0.1667, 0.1667, 0.3418], ["H", 0.3333, 0.5, 0.3418], ["H", 0.5, 0.8333, 0.3418], ["H", 0.5, 0.3333, 0.3418], ["H", 0.6667, 0.6667, 0.3418], ["H", 0.8333, 0.0, 0.3418], ["H", 0.6667, 0.1667, 0.3418], ["H", 0.8333, 0.5, 0.3418], ["H", 0.0, 0.8333, 0.3418], ["H", 0.0, 0.3333, 0.3418], ["Si", 0.0027, 0.4982, 0.0006], ["Si", 0.17, 0.8358, 0.9986], ["Si", 0.9989, 0.0027, 0.9994], ["Si", 0.1684, 0.3328, 0.0016], ["Si", 0.3322, 0.6655, 0.9991], ["Si", 0.3335, 0.1636, 0.0008], ["Si", 0.4988, 0.494, 0.9982], ["Si", 0.6661, 0.8322, 0.0003], ["Si", 0.5025, 0.9991, 0.0002], ["Si", 0.671, 0.3359, 0.0002], ["Si", 0.8366, 0.6668, 0.9994], ["Si", 0.8348, 0.1673, 0.0003], ["C", 0.1674, 0.6673, 0.0132], ["C", 0.3359, 0.9988, 0.0137], ["C", 0.1668, 0.1649, 0.0139], ["C", 0.3359, 0.5007, 0.0131], ["C", 0.4998, 0.8315, 0.0134], ["C", 0.502, 0.3319, 0.0136], ["C", 0.6671, 0.6642, 0.0121], ["C", 0.8321, 0.9996, 0.0138], ["C", 0.6683, 0.1678, 0.0135], ["C", 0.8363, 0.5018, 0.0135], ["C", 0.0015, 0.8353, 0.0125], ["C", 0.0008, 0.3319, 0.0145], ["Si", 0.1669, 0.667, 0.0546], ["Si", 0.3338, 0.9995, 0.0549], ["Si", 0.1662, 0.1658, 0.0551], ["Si", 0.3342, 0.5004, 0.0547], ["Si", 0.4996, 0.8327, 0.0549], ["Si", 0.5005, 0.3332, 0.0548], ["Si", 0.6664, 0.6658, 0.0544], ["Si", 0.8331, 0.0, 0.055], ["Si", 0.6668, 0.1669, 0.055], ["Si", 0.8337, 0.5007, 0.055], ["Si", 0.0003, 0.8339, 0.0545], ["Si", 0.9999, 0.333, 0.0553], ["C", 0.1667, 0.5, 0.0687], ["C", 0.3333, 0.8333, 0.0687], ["C", 0.1667, 1.0, 0.0687], ["C", 0.3333, 0.3333, 0.0687], ["C", 0.5, 0.6667, 0.0687], ["C", 0.5, 0.1667, 0.0687], ["C", 0.6667, 0.5, 0.0687], ["C", 0.8333, 0.8333, 0.0687], ["C", 0.6667, 1.0, 0.0687], ["C", 0.8333, 0.3333, 0.0687], ["C", 0.0, 0.6667, 0.0687], ["C", 0.0, 0.1667, 0.0687], ["Si", 0.1667, 0.5, 0.1101], ["Si", 0.3333, 0.8333, 0.1101], ["Si", 0.1667, 1.0, 0.1101], ["Si", 0.3333, 0.3333, 0.1101], ["Si", 0.5, 0.6667, 0.1101], ["Si", 0.5, 0.1667, 0.1101], ["Si", 0.6667, 0.5, 0.1101], ["Si", 0.8333, 0.8333, 0.1101], ["Si", 0.6667, 1.0, 0.1101], ["Si", 0.8333, 0.3333, 0.1101], ["Si", 0.0, 0.6667, 0.1101], ["Si", 0.0, 0.1667, 0.1101], ["C", 0.1667, 0.6667, 0.1239], ["C", 0.3333, 0.0, 0.1239], ["C", 0.1667, 0.1667, 0.1239], ["C", 0.3333, 0.5, 0.1239], ["C", 0.5, 0.8333, 0.1239], ["C", 0.5, 0.3333, 0.1239], ["C", 0.6667, 0.6667, 0.1239], ["C", 0.8333, 0.0, 0.1239], ["C", 0.6667, 0.1667, 0.1239], ["C", 0.8333, 0.5, 0.1239], ["C", 0.0, 0.8333, 0.1239], ["C", 0.0, 0.3333, 0.1239], ["Si", 0.1667, 0.6667, 0.1652], ["Si", 0.3333, 0.0, 0.1652], ["Si", 0.1667, 0.1667, 0.1652], ["Si", 0.3333, 0.5, 0.1652], ["Si", 0.5, 0.8333, 0.1652], ["Si", 0.5, 0.3333, 0.1652], ["Si", 0.6667, 0.6667, 0.1652], ["Si", 0.8333, 0.0, 0.1652], ["Si", 0.6667, 0.1667, 0.1652], ["Si", 0.8333, 0.5, 0.1652], ["Si", 0.0, 0.8333, 0.1652], ["Si", 0.0, 0.3333, 0.1652], ["C", 1.0, 0.5, 0.1788], ["C", 0.1667, 0.8333, 0.1788], ["C", 0.0, 0.0, 0.1788], ["C", 0.1667, 0.3333, 0.1788], ["C", 0.3333, 0.6667, 0.1788], ["C", 0.3333, 0.1667, 0.1788], ["C", 0.5, 0.5, 0.1788], ["C", 0.6667, 0.8333, 0.1788], ["C", 0.5, 1.0, 0.1788], ["C", 0.6667, 0.3333, 0.1788], ["C", 0.8333, 0.6667, 0.1788], ["C", 0.8333, 0.1667, 0.1788], ["Si", 1.0, 0.5, 0.2202], ["Si", 0.1667, 0.8333, 0.2202], ["Si", 0.0, 0.0, 0.2202], ["Si", 0.1667, 0.3333, 0.2202], ["Si", 0.3333, 0.6667, 0.2202], ["Si", 0.3333, 0.1667, 0.2202], ["Si", 0.5, 0.5, 0.2202], ["Si", 0.6667, 0.8333, 0.2202], ["Si", 0.5, 1.0, 0.2202], ["Si", 0.6667, 0.3333, 0.2202], ["Si", 0.8333, 0.6667, 0.2202], ["Si", 0.8333, 0.1667, 0.2202], ["C", 0.1667, 0.6667, 0.234], ["C", 0.3333, 0.0, 0.234], ["C", 0.1667, 0.1667, 0.234], ["C", 0.3333, 0.5, 0.234], ["C", 0.5, 0.8333, 0.234], ["C", 0.5, 0.3333, 0.234], ["C", 0.6667, 0.6667, 0.234], ["C", 0.8333, 0.0, 0.234], ["C", 0.6667, 0.1667, 0.234], ["C", 0.8333, 0.5, 0.234], ["C", 0.0, 0.8333, 0.234], ["C", 0.0, 0.3333, 0.234], ["H", 0.1667, 0.6667, 0.2574], ["H", 0.3333, 0.0, 0.2574], ["H", 0.1667, 0.1667, 0.2574], ["H", 0.3333, 0.5, 0.2574], ["H", 0.5, 0.8333, 0.2574], ["H", 0.5, 0.3333, 0.2574], ["H", 0.6667, 0.6667, 0.2574], ["H", 0.8333, 0.0, 0.2574], ["H", 0.6667, 0.1667, 0.2574], ["H", 0.8333, 0.5, 0.2574], ["H", 0.0, 0.8333, 0.2574], ["H", 0.0, 0.3333, 0.2574], ["O", 0.0955, 0.0679, 0.8527], ["O", 0.6661, 0.9739, 0.7507], ["O", 0.1044, 0.8518, 0.7356], ["Ga", 0.4318, 0.2262, 0.7307], ["Ga", 0.6651, 0.1798, 0.9429], ["Ga", 0.8508, 0.4719, 0.7907], ["O", 0.0079, 0.6179, 0.6917], ["O", 0.6137, 0.1024, 0.8618], ["Ga", 0.3047, 0.9853, 0.6553], ["O", 0.0093, 0.5325, 0.6378], ["O", 0.5167, 0.6059, 0.7296], ["O", 0.9162, 0.1144, 0.8983], ["Ga", 0.3544, 0.625, 0.7242], ["Ga", 0.9931, 0.2684, 0.8174], ["O", 0.1348, 0.2457, 0.7986], ["O", 0.3412, 0.6773, 0.9634], ["O", 0.8172, 0.0837, 0.807], ["Ga", 0.6164, 0.5727, 0.7652], ["O", 0.3861, 0.2375, 0.8191], ["O", 0.3318, 0.1607, 0.9653], ["O", 0.7386, 0.8132, 0.9106], ["O", 0.5304, 0.2154, 0.9167], ["O", 0.6581, 0.3418, 0.6347], ["O", 0.4923, 0.4698, 0.9627], ["Ga", 0.1575, 0.155, 0.6684], ["O", 0.5071, 0.2339, 0.6958], ["O", 0.0055, 0.8742, 0.9153], ["Ga", 0.491, 0.9552, 0.7592], ["Ga", 0.7785, 0.9475, 0.778], ["Ga", 0.946, 0.6753, 0.7264], ["O", 0.793, 0.1343, 0.6353], ["O", 0.0176, 0.0071, 0.6353], ["O", 0.5531, 0.347, 0.7603], ["Zr", 0.0216, 0.2514, 0.9348], ["O", 0.163, 0.3281, 0.9662], ["O", 0.8359, 0.1747, 0.9637], ["Ga", 0.1737, 0.6593, 0.6633], ["Ga", 0.0989, 0.0013, 0.7557], ["Ga", 0.5184, 0.2302, 0.7933], ["O", 0.222, 0.4802, 0.7499], ["O", 0.6907, 0.3444, 0.9638], ["O", 0.8372, 0.685, 0.6335], ["Ga", 0.2577, 0.3803, 0.8876], ["Zr", 0.8834, 0.5165, 0.9327], ["Ga", 0.7926, 0.1809, 0.884], ["O", 0.2518, 0.1983, 0.7458], ["O", 0.2515, 0.3939, 0.8487], ["O", 0.9732, 0.0851, 0.685], ["O", 0.9935, 0.416, 0.7952], ["O", 0.6972, 0.8617, 0.6905], ["O", 0.5195, 0.0518, 0.7956], ["O", 0.3193, 0.3347, 0.6795], ["O", 0.0889, 0.6571, 0.9181], ["Zr", 0.5184, 0.3516, 0.6631], ["Zr", 0.4108, 0.302, 0.9338], ["O", 0.6744, 0.7604, 0.7909], ["O", 0.5757, 0.5584, 0.8444], ["Ga", 0.0326, 0.4324, 0.7542], ["O", 0.6331, 0.0342, 0.9142], ["O", 0.2924, 0.9488, 0.8956], ["O", 0.691, 0.8471, 0.6356], ["O", 0.3408, 0.163, 0.6348], ["Zr", 0.646, 0.6271, 0.8878], ["Zr", 0.8364, 0.0802, 0.7174], ["O", 0.1628, 0.3229, 0.6357], ["Ga", 0.2733, 0.8971, 0.716], ["Zr", 0.6349, 0.9866, 0.6604], ["Ga", 0.1661, 0.8597, 0.9246], ["Ga", 0.1827, 0.1106, 0.8177], ["O", 0.1793, 0.8468, 0.9636], ["O", 0.5241, 0.0023, 0.964], ["O", 0.9359, 0.2652, 0.7357], ["O", 0.3532, 0.7871, 0.739], ["Ga", 0.5447, 0.8572, 0.9383], ["Zr", 0.9537, 0.9591, 0.8817], ["O", 0.8436, 0.3151, 0.916], ["O", 0.9224, 0.9911, 0.7506], ["O", 0.7729, 0.6599, 0.7386], ["O", 0.4502, 0.4653, 0.9004], ["Ga", 0.7336, 0.6934, 0.8219], ["O", 0.1228, 0.9644, 0.793], ["O", 0.89, 0.7805, 0.6879], ["O", 0.9803, 0.0072, 0.9633], ["O", 0.4773, 0.4971, 0.6351], ["O", 0.3204, 0.8485, 0.6808], ["O", 0.314, 0.6451, 0.6354], ["O", 0.9999, 0.4883, 0.965], ["O", 0.6709, 0.8322, 0.9637], ["Ga", 0.4827, 0.0497, 0.8933], ["O", 0.2036, 0.2252, 0.914], ["O", 0.7026, 0.3123, 0.8096], ["O", 0.941, 0.5393, 0.7537], ["O", 0.8432, 0.6693, 0.9622], ["O", 0.6915, 0.1051, 0.6942], ["Ga", 0.8674, 0.9012, 0.6624], ["O", 0.6758, 0.5311, 0.6825], ["Ga", 0.3082, 0.479, 0.6569], ["Ga", 0.407, 0.4244, 0.8268], ["Ga", 0.2635, 0.3507, 0.7678], ["O", 0.1531, 0.441, 0.9111], ["O", 0.4322, 0.4818, 0.7876], ["Ga", 0.6889, 0.6893, 0.705], ["O", 0.7589, 0.5489, 0.9038], ["O", 0.7676, 0.5828, 0.7964], ["O", 0.4199, 0.747, 0.9098], ["O", 0.2625, 0.5688, 0.6878], ["O", 0.1708, 0.8259, 0.6342], ["O", 0.2173, 0.0298, 0.685], ["O", 0.8836, 0.2615, 0.8487], ["Ga", 0.8696, 0.6141, 0.6663], ["Ga", 0.69, 0.1408, 0.8236], ["O", 0.4807, 0.001, 0.635], ["Ga", 0.8487, 0.8354, 0.9441], ["Ga", 0.2459, 0.6263, 0.9271], ["O", 0.4001, 0.0446, 0.7414], ["O", 0.8134, 0.7895, 0.856]]}, "definitions": "The barrier for holes is the channel's valence edge less the insulator's, and that for electrons is the insulator's conduction edge less the channel's. By our own rule, the glass's valence edge passes over one filled level for every 20 anions, which in oxides usually puts it 0.2 to 0.7 eV under the highest, and with nitrogen can put it further. Its conduction edge passes over up to as many empty levels that are spread over fewer than ten atoms.", "run_times": ["r²SCAN and HSE06 on the channel's crystal (8 atoms): 8 s on 16 vCPUs (Intel Xeon).", "melt, quench and vibrations of the glass with PET-MAD, 6 runs (117 atoms): 2,547 to 2,969 s each on 4 vCPUs (AMD EPYC).", "r²SCAN relaxation of the glass in the DFT code, 6 runs (117 atoms): 190 to 483 s each on 16 vCPUs (AMD EPYC, Intel Xeon).", "levels of the glass in the DFT code, once with HSE06 and twice with dielectric-dependent PBE0, 6 runs (117 atoms): 322 to 690 s each on 16 vCPUs (AMD EPYC, Intel Xeon).", "melt and quench of the insulator on the channel with PET-MAD, 10 runs (284 atoms): 538 to 1,814 s each on 16 vCPUs (AMD EPYC, Intel Xeon).", "r²SCAN relaxation of the stack in the DFT code, 10 runs (380 atoms): 202 to 632 s each on 16 vCPUs (Intel Xeon)."]}